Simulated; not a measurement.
{"formula": "K2HfCl6", "space_group": "P2_1/c", "property": "relaxed structure and formation energy", "method": {"name": "r²SCAN+rVV10", "program": "dft"}, "notes": ["A learned potential took the relaxation's first steps, and DFT finished it. No distortion of lower symmetry was looked for, except any that an order of spins or orbitals brings, so the crystal may be unstable against one.", "The values with spin–orbit coupling rest on a further run, with no atom moved. All the others leave it out.", "The hull is built from a list of measured and predicted phases of these elements, in the same method. Most of those were relaxed by a learned potential and then loosely by DFT, which in a few left the potential's cell as it was.", "In our tests the cohesive energies of 22 transition metals missed by 0.4 eV per atom on average, and a compound carries its elements' errors in proportion.", "A label such as Cl1 counts that element's sites, in the structure's order.", "The formation energy is relative to bcc K, hcp Hf and Cl₂ molecules.", "The gap of a halide in r²SCAN+rVV10 is typically 25 to 35% too narrow, by our tests."], "values": {"formation_energy_eV_per_atom": -2.324, "energy_above_hull_meV_per_atom": 0, "cohesive_energy_eV_per_atom": 4.15, "band_gap_eV": 4.65, "gap_is_direct": true, "least_direct_gap_eV": 4.65, "density_g_per_cm3": 3.17, "volume_Å3_per_atom": 27.33, "magnetic_order": "none", "formation_energy_with_spin_orbit_eV_per_atom": -2.323, "band_gap_with_spin_orbit_eV": 4.58, "least_direct_gap_with_spin_orbit_eV": 4.58, "dimensions_of_bonding": 3, "is_polar": false, "nearest_neighbours_Å": {"Hf–Cl": 2.45, "K–Cl": 3.13}, "neighbours": {"K": "9 Cl (8 at 3.13 to 3.39 and 1 at 3.85 Å) [1 more Cl at 4.04 Å]", "Hf": "6 Cl at 2.45 Å [HfCl₆ octahedron]", "Cl1": "1 Hf at 2.45 Å and 3 K (1 at 3.17, 1 at 3.19 and 1 at 3.85 Å)", "Cl2": "1 Hf at 2.45 Å and 3 K (1 at 3.19, 1 at 3.37 and 1 at 3.39 Å)", "Cl3": "1 Hf at 2.45 Å and 3 K (1 at 3.13, 1 at 3.34 and 1 at 3.37 Å)"}, "lowest_mixture_of_other_formulas": [{"formula": "HfCl4", "space_group": "P2/c", "share_of_atoms": 0.556, "formation_energy_eV_per_atom": -2.168, "structure_is_from": "the Materials Project"}, {"formula": "KCl", "space_group": "Fm-3m", "share_of_atoms": 0.444, "formation_energy_eV_per_atom": -2.288, "structure_is_from": "the Materials Project"}], "energy_above_that_mixture_meV_per_atom": -103}, "measured": ["Measured on K2HfCl6 (Fm-3m): formation enthalpy -1957 kJ/mol (298 K)."], "structure": {"cell": {"a": 6.963, "b": 7.142, "c": 12.031, "beta": 124.7}, "sites": [["K", "4e", 0.2665, 0.055, 0.7512], ["Hf", "2a", 0, 0, 0], ["Cl", "4e", 0.1796, 0.0054, 0.2437], ["Cl", "4e", 0.2259, 0.7183, 0.0292], ["Cl", "4e", 0.3173, 0.1977, 0.0335]], "relaxed_in": "r²SCAN+rVV10", "before_relaxation": {"source": "a calculated one from the Alexandria database", "space_group": "P2_1/c", "cell": {"a": 7.265, "b": 7.939, "c": 12.022, "beta": 124.18}, "sites": [["K", "4e", 0.2792, 0.0861, 0.7508], ["Hf", "2a", 0, 0, 0], ["Cl", "4e", 0.1382, 0.0257, 0.2385], ["Cl", "4e", 0.2089, 0.734, 0.0484], ["Cl", "4e", 0.3251, 0.1622, 0.0444]]}}, "notes_on_the_results": {"notes": ["Another structure of this formula, one built by analogy with a form of K₂TiCl₆, in space group Fm-3m, lies 9 meV per atom above the crystal.", "No moments survive from a start with parallel spins.", "The band gap is direct, at Γ."], "on_the_method": {"known_error": "On compounds with a large volume per atom in our tests, it missed measured formation enthalpies by 0.06 eV per atom and volumes by 1.7% on average. Its competing phases and elements may have used any of our builds. Put on one zero, their energies agreed within 0.13 meV per atom in nine of ten, but about one magnetic run in fifty ended in another state."}}, "run_times": {"relaxation_and_ground_state": ["The learned potential PET-MAD, first guess at the structure, which DFT may not use (18 atoms): 12 s on 4 vCPUs (AMD EPYC).", "r²SCAN+rVV10 single point, 2 runs (18 atoms): 6 s (24 k-points, spin-polarised) and 18 s (90 k-points) on 16 vCPUs.", "r²SCAN+rVV10 single point (18 atoms, 18 k-points): 13 s on 4 vCPUs (Intel Xeon).", "r²SCAN+rVV10 relaxation, 2 runs (18 atoms, 24 k-points): 5 s (2 steps) and 17 s (6 steps) on 16 vCPUs.", "r²SCAN+rVV10 single point with band energies, 3 runs (18 atoms, 24 k-points): from 6 s (bands at 17 k-points) to 14 s (bands at 30 k-points) on 16 vCPUs, summing to 31 s.", "r²SCAN+rVV10+SOC single point with band energies (18 atoms, 18 k-points, bands at 12 k-points): 28 s on 16 vCPUs (Intel Xeon).", "Together these used 30 vCPU-minutes."]}}